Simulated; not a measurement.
{"formula": "Ti3Mn2Co", "space_group": "P4/mmm", "property": "optical response and colour of a metal", "method": {"name": "r²SCAN", "program": "dft", "known_error": "In our tests on 21 metals, its reflectance near 633 nm missed the measured one by 4 percentage points in the median, but by 19 to 28 in copper, TiN and AuAl₂, and in an earlier test by 38 in VN."}, "notes": ["The spectrum is that of independent particles, without local fields or spin–orbit coupling. The free electrons' damping isn't calculated, but taken as 0.1 eV. The transitions between bands are smeared by 0.1 eV, and their lifetimes, which would smooth peaks and dips, are left out.", "A reflectance is a flat surface's at normal incidence, and the colour is that of its mirror reflection in daylight. They and ε are means over polarisations. The film is free-standing and has that mean ε, and the sunlight is AM1.5G. The sphere is far smaller than the wavelength, and a value for a range is a mean over photon energy. The dip is the lowest clear local minimum from 390 to 750 nm, and its place is only rough.", "These are the figures of the magnetic order that is given, and can change much with that order. The plasma energy and colour can be far off if the moments are false.", "The lowest plasmon is taken as the first energy at which ε₁ rises through zero with an ε₂ under 2, or under 5 if that zero is sharp. The strongest peak of energy loss can lie far higher. Over 8 eV ε₁ often grazes zero, so the plasmon can be many eV wide, and another zero could have counted. Its energy hasn't been tested against measurement.", "The remaining notes are on the crystal's structure and ground state.", "r²SCAN puts the magnetic metals Cr, Fe and Co too low in energy beside many of their compounds, so one that has been made can seem unstable, most of all where that element is among its competing phases.", "r²SCAN can give a metal moments that are too large, or that the real one lacks, and can choose the wrong order."], "caution": "The crystal's structure or ground state is in some doubt; see the notes after the results.", "structure": {"cell": {"a": 2.981, "c": 8.93}, "sites": [["Ti", "1a", 0, 0, 0], ["Ti", "2g", 0, 0, 0.332], ["Mn", "2h", 0.5, 0.5, 0.1691], ["Co", "1d", 0.5, 0.5, 0.5]], "relaxed_in": "r²SCAN", "starting_structure": "a calculated one from the Alexandria database"}, "values": {"unscreened_plasma_energy_of_free_electrons_eV": 4.24, "least_unscreened_plasma_energy_over_polarisations_eV": 3.41, "polarisation_of_plasmon_and_onset": "across c", "lowest_plasmon_eV": 10.55, "interband_onset_eV": null, "reflectance_percent": {"450 nm": 55, "550 nm": 52, "633 nm": 52, "650 nm": 52}, "permittivity_at_633_nm": {"ε1": 9.2, "ε2": 24}, "dip_in_reflectance": {"wavelength_nm": 560, "reflectance_percent": 52}, "interband_ε2": {"0.5 eV": 48, "0.75 eV": 36, "1 eV": 30, "1.25 eV": 28, "1.5 eV": 25, "2 eV": 24, "3 eV": 25, "5 eV": 11}, "colour_CIELAB": {"L*": 77, "a*": 1, "b*": -2, "C*": 2}, "sunlight_absorbed_by_an_opaque_piece_percent": 44, "daylight_through_a_10_nm_film_percent": 18, "width_of_hyperbolic_range_eV": 0.0, "absorption_of_a_small_sphere_in_water_um2_per_um3": {"400 to 700 nm": 8.8, "700 to 1350 nm": 4.7}, "mean_interband_ε2_from_800_to_2500_nm": 32}, "ground_state": {"method": "r²SCAN", "program": "dft", "energy_above_hull_meV_per_atom": 13, "magnetic_order": "ferrimagnetic", "kind_of_order_is_decided_in_this_method": false}, "notes_on_the_results": {"notes": ["The free electrons' plasma energy is 4.24 eV (4.6 across c and 3.4 along c). The plasmon is given for light polarised across c, where the crystal conducts best. That polarisation's ε₁ first rises through zero at 0.91 eV, but with an ε₂ of 32 that is too damped to count as a plasmon. The lowest zero that is sharp, or has little loss, is the plasmon at 10.55 eV.", "For light polarised across c, the ε₂ of the transitions between bands is already over 1 at 0.3 eV, the lowest energy that is looked at, so no onset is given. A clear window, in which it stays under 1 just above the plasmon, is looked for only where the plasmon lies under 5 eV.", "At 633 nm, depending on the polarisation, it reflects 51% across c and 55% along c, a contrast of 3 points by the unrounded values.", "The absorption of a small sphere of it in water has no strong, clear peak between 0.5 and 5 eV, but rises to 33 μm² per μm³ by 5 eV. The sphere's plasmon needs ε₁ near −3.5 and a small ε₂.", "From 3.16 eV to 3.31 eV, ε₁ is negative for one polarisation and positive for another. But to count as hyperbolic it has to be larger in size than ε₂ in both, and no such range is 0.05 eV wide. Within that stretch it comes nearest at 3.23 eV, where ε is 1.5 + 26i across c and −1.3 + 25i along c.", "The remaining notes are on the crystal's structure and ground state.", "The magnetic order is undecided, since the lowest states are too close to rank with confidence."]}, "run_times": {"this_property": ["r²SCAN single point with independent-particle optics (6 atoms, 1,152 k-points, 99 bands, k·p interpolation between the k-points, spin-polarised): 2.4 min on 4 vCPUs (AMD EPYC)."]}}